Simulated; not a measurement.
{"formula": "Ra2ScNpO6", "space_group": "Fm-3m", "property": "altermagnetism and spin splitting", "method": {"name": "r²SCAN+U (U = 1 eV on Np)", "program": "dft", "known_error": "Its classing of a given order agreed with a second analysis for all 137 antiferromagnets in our tests, so it is as sure as the calculated order and structure."}, "notes": ["In the calculated order, spins are opposed in half of the Np–Np pairs at 6.06 Å and in all at 8.58 Å. The real crystal's pattern can be another.", "The values leave out spin–orbit coupling.", "The remaining notes are on the crystal's structure and ground state.", "Nearly all the compounds of Ra from which the hull is built are copies of like elements' compounds, so a missing competing phase is likelier than usual.", "The moments on neptunium are the spins alone, without the orbital moment, which opposes the spin and is usually as large or larger. The real moments on neptunium, and their order, may be quite different, or they may vanish.", "With spin–orbit coupling a gap in r²SCAN+U is usually too narrow, so it needn't be nearer the real one than the gap without.", "r²SCAN+U can choose the wrong magnetic order, or give one to a crystal that really has none."], "caution": "The crystal's structure or ground state is in some doubt; see the notes after the results.", "structure": {"cell": {"a": 8.576}, "sites": [["Ra", "8c", 0.25, 0.25, 0.25], ["Sc", "4a", 0, 0, 0], ["Np", "4b", 0.5, 0.5, 0.5], ["O", "24e", 0.249, 0, 0]], "relaxed_in": "r²SCAN+U (U = 1 eV on Np)", "starting_structure": "a guess, made by putting other elements into another crystal's structure, with its cell estimated from like compounds, by learned potentials and a fit to DFT's volumes"}, "values": {"is_altermagnet": false, "largest_spin_moment_within_a_sphere_μB": 1.84}, "ground_state": {"method": "r²SCAN+U", "program": "dft", "energy_above_hull_meV_per_atom": 0, "magnetic_order": "antiferromagnetic"}, "notes_on_the_results": {"notes": ["It isn't an altermagnet, since a translation takes one spin's atoms to the other's, which makes the two spins' bands the same at every k-point. None of the orders that were searched is one.", "The remaining notes are on the crystal's structure and ground state.", "An order of the f orbitals strains the crystal by up to 0.4%, which is averaged out in the structure that is given."]}}